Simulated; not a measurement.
{"formula": "CaAl2Se4", "space_group": "I422", "property": "spin–orbit splittings at the band edges", "method": {"name": "r²SCAN with spin–orbit coupling", "program": "dft", "known_error": "In our tests on 11 semiconductors with no atom heavier than tellurium, r²SCAN's split-off energies were typically 5% under the measured ones (in Carrier and Wei, arXiv:cond-mat/0403409), while its gaps are usually too narrow, and its spin splittings have had only one test against measurement (Sakano et al., arXiv:1205.3005)."}, "notes": ["The bands, and so the gap, were made self-consistent with spin–orbit coupling, with no atom moved.", "Coordinates of k are in the reciprocal axes of the conventional cell.", "The remaining notes are on the crystal's structure and ground state.", "The gap in r²SCAN+rVV10 is typically 20 to 30% too narrow, by our tests."], "caution": "The crystal's structure or ground state is in some doubt; see the notes after the results.", "structure": {"cell": {"a": 7.521, "c": 6.156}, "sites": [["Ca", "2a", 0, 0, 0], ["Al", "4c", 0, 0.5, 0], ["Se", "8j", 0.1723, 0.6723, 0.25]], "relaxed_in": "r²SCAN+rVV10", "starting_structure": "a calculated one from the Alexandria database"}, "values": {"r²SCAN_gap_without_the_coupling_eV": 3.28, "r²SCAN_gap_with_the_coupling_eV": 3.26, "valence_top_at": "near k = (0.25, 0.25, 0)", "conduction_bottom_at": "near k = (0, 0, 0.56)", "valence_spin_splitting_meV": 11, "conduction_spin_splitting_meV": 2}, "ground_state": {"method": "r²SCAN+rVV10", "program": "dft", "energy_above_hull_meV_per_atom": 29, "magnetic_order": "none"}, "notes_on_the_results": {"notes": ["Without the coupling, neither edge is a threefold level that lies clear of the other bands, so no split-off energy is given.", "Spins at the valence edge: the band's two branches lie 11 meV apart. The edge is a valley away from the k-points at which time reversal makes them meet, so it has no linear coefficient. Of such points the band comes nearest to the edge at the zone-boundary point k = (1, 0, 0), 18 meV lower, near which its branches part by 2αk, with α of 0.07 eV Å across [0 0 1] and 0.06 along it.", "Spins at the conduction edge: the band's two branches lie 1.7 meV apart. The edge is a valley away from the k-points at which time reversal makes them meet, so it has no linear coefficient.", "The remaining notes are on the crystal's structure and ground state.", "The crystal lies 29 meV per atom above another structure of this formula, one from OQMD in space group Fddd."]}, "run_times": {"this_property": ["r²SCAN single point, 2 runs (7 atoms): 8 s (45 k-points) and 11 s (6×6×6 k-mesh) on 4 vCPUs (AMD EPYC).", "r²SCAN single point with band energies, 2 runs (7 atoms, 45 k-points): 11 s (bands at 36 k-points) and 22 s (bands at 61 k-points) on 4 vCPUs (AMD EPYC).", "r²SCAN+SOC single point with band energies (7 atoms, 45 k-points, with a search for the band edges over many further k-points): 15 s on 16 vCPUs (AMD EPYC).", "Together these used 7.5 vCPU-minutes."]}}